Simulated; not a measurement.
{"formula": "MnAu8Zn2", "space_group": "C2/m", "property": "orbital make-up of the electronic states", "method": {"name": "r²SCAN, with Löwdin's projections of the states", "program": "our DFT code", "known_error": "In our tests on 61 crystals, our DFT code and VASP agreed within 0.05 eV on a centre and 1 point on a share nine times in ten, but another choice of orbitals often changes a share by 10 to 60% of itself, and typically moves a centre by 0.1 eV, or by 0.3 for an early metal's d and 0.7 for a metal's p."}, "notes": ["Our DFT code projects the states on free atoms' orbitals, made orthogonal by Löwdin's method, and our own script averages over energy, so counts and shares are approximate.", "A shell's centre is the mean energy of the middle 80% of its filled states, over all its element's atoms, and its marks are the means around their 10% and 90% points. Its count includes its share of the bonds, so a formally empty shell has one too.", "In our tests against measurement (in arXiv:1505.05245 and arXiv:2007.11150), r²SCAN put the d states of Zn and Cd 1.6 to 3.2 eV too high.", "Energies are from the Fermi level, and states are counted down to −12 eV, or −17 for Zn 3d. A shell may have gaps between its marks, so its centre is a mean and needn't be a level. Weight in a distant band can pull a mark far out, and the centre too.", "Densities of states are of both spins, and are converged to about 5%, except beside narrow peaks and in dips. Those at the Fermi level are averaged over about 0.1 eV, so beside a steep edge they take in its tail.", "These states are calculated without spin–orbit coupling, which would split Au 5d.", "The remaining notes are on the crystal's structure and ground state.", "r²SCAN can give a metal moments that are too large, or that the real one lacks, and can choose the wrong order."], "caution": "Some of these results are doubtful; see the notes after them.", "values": {"filled_shells": {"Mn 3d": {"electrons_per_atom": 5.4, "centre_eV": -3.6, "lower_mark_eV": -5.7, "upper_mark_eV": -2.1}, "Au 5d": {"electrons_per_atom": 9.8, "centre_eV": -4.74, "lower_mark_eV": -6.7, "upper_mark_eV": -2.9}, "Zn 3d": {"electrons_per_atom": 10.0, "centre_eV": -7.78, "lower_mark_eV": -8.1, "upper_mark_eV": -6.6}}, "states_at_the_fermi_level_per_eV_per_atom": 0.24, "mean_states_per_eV_per_atom_in_ranges_from_the_fermi_level": {"−1.5 to 0 eV": 0.29, "−0.3 to 0 eV": 0.25, "0 to 0.3 eV": 0.25, "0 to 1.5 eV": 0.32}, "shares_at_the_fermi_level_percent": {"Au 5d": 17, "Mn 3d": 8, "the rest": 74}, "states_at_the_fermi_level_per_eV_per_atom_of_its_element": {"Mn 3d": 0.21, "Au 5d": 0.058, "Zn 3d": 0.005}}, "structure": {"cell": {"a": 14.457, "b": 4.086, "c": 6.602, "beta": 109.47}, "sites": [["Mn", "2a", 0, 0, 0], ["Au", "4i", 0.1038, 0, 0.4569], ["Au", "4i", 0.1771, 0, 0.9205], ["Au", "4i", 0.3528, 0, 0.794], ["Au", "4i", 0.4595, 0, 0.2678], ["Zn", "4i", 0.2815, 0, 0.3458]], "relaxed_in": "r²SCAN", "starting_structure": "a calculated one from the Alexandria database"}, "ground_state": {"method": "r²SCAN", "program": "our DFT code", "energy_above_hull_meV_per_atom": 9, "magnetic_order": "ferromagnetic"}, "notes_on_the_results": {"notes": ["Within 1.5 eV of the Fermi level the density of states, per eV and atom and averaged over about 0.1 eV, is highest (0.49) at the upper end of that range. Within 1.5 eV of the Fermi level it is lowest (0.24) at the Fermi level.", "The rest of the states lies in shells that aren't named, such as most elements' outer s, or in no orbital, as between the atoms. At the Fermi level it is so large that the named shells are a poor description. Most metals' empty p shells aren't projected on, so their neighbours' counts and shares take in part of that weight."]}, "run_times": {"this_property": ["Our DFT code, r²SCAN single point with density of states (11 atoms, 486 k-points, 3,179-point k-mesh for the density of states, spin-polarised): 3.1 min on 16 vCPUs (AMD EPYC)."]}}